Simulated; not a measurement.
{"formula": "Rb2LiYBr6", "space_group": "Fm-3m", "property": "band gap", "method": {"name": "HSE06, without phonons or spin–orbit coupling, but for the values that name the coupling", "program": "dft"}, "notes": ["The change that spin–orbit coupling makes to the gap is from HSE06 made self-consistent with it."], "values": {"band_gap_eV": 5.28, "gap_type": "direct", "valence_top_at": "Γ", "conduction_bottom_at": "Γ", "least_direct_gap_eV": 5.28, "band_gap_with_spin_orbit_eV": 5.16, "least_direct_gap_with_spin_orbit_eV": 5.16}, "structure": {"cell": {"a": 10.857}, "sites": [["Rb", "8c", 0.25, 0.25, 0.25], ["Li", "4a", 0, 0, 0], ["Y", "4b", 0.5, 0.5, 0.5], ["Br", "24e", 0.2459, 0, 0]], "relaxed_in": "r²SCAN+rVV10", "starting_structure": "a calculated one from the Materials Project"}, "ground_state": {"method": "r²SCAN+rVV10", "program": "dft", "energy_above_hull_meV_per_atom": 11, "band_gap_eV": 4.53, "magnetic_order": "none"}, "notes_on_the_results": {"notes": ["The remaining notes are on the crystal's structure and ground state.", "Another structure of this formula, one from Alexandria in space group P2_1/c, lies 10 meV per atom below the crystal."], "on_the_method": {"known_error": "In our tests on ten ionic halides to which it gave 4 to 6 eV, HSE06 was 1.1 to 2.6 eV narrower than the measured band gap."}}, "run_times": {"this_property": ["HSE06 single point with band energies (10 atoms, 16 k-points, bands at 2 k-points): 9 s on 16 vCPUs (Intel Xeon).", "r²SCAN+SOC single point with band energies (10 atoms, 3×3×3 k-mesh, with a search for the band edges over many further k-points): 3 s on 16 vCPUs (AMD EPYC).", "HSE06+SOC single point (10 atoms, 16 k-points): 23 s on 16 vCPUs (Intel Xeon).", "r²SCAN single point, 2 runs (10 atoms): 5 s (3×3×3 k-mesh) and 8 s (5×5×5 k-mesh) on 4 vCPUs.", "r²SCAN single point with band energies, 2 runs (10 atoms, 3×3×3 k-mesh): 4 s (bands at 2 k-points) and 12 s (bands at 20 k-points) on 4 vCPUs.", "Together these used 11 vCPU-minutes."]}}